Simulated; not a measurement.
{"property": "core-level binding energies and their shifts (XPS)", "surface": "α-cristobalite SiO₂(101) with 4.9 single silanols per nm²", "species": "Hf(OiPr)4 (tetraisopropoxohafnium), after a reaction on the surface. It has become C12H29HfO4 (with H from the slab, bonded to the surface's O). Within the slab 1 O–H bond opened.", "structure_from": "r²SCAN+rVV10 in our DFT code relaxed it, after a search with a learned potential. That search was for the whole adsorbate and met this product on the way, so other products may lie lower, and the barrier to it wasn't calculated. In that functional it lies at -2.35 eV from the clean slab and the free adsorbate.", "series": ["Core levels of the products of the adsorption of compounds of Hf on α-cristobalite SiO₂(101) with 4.9 single silanols per nm², changing the ligands", "Core levels of the products of the adsorption of Hf(OiPr)4 on hydroxylated crystalline oxides, changing the oxide", "Core levels of the products of the adsorption of Hf(OiPr)4 on the metals, nitrides and oxides that meet in selective deposition, changing the surface"], "slab": "The slab was cut from the bulk crystal, with two sheets of tetrahedra. Its lowest layers are held at the bulk's places, and their cut bonds are capped with H. Its top was annealed with the learned potential PET-MAD-S 1.6, and r²SCAN+rVV10 then chose among several forms. Here its cell has 68 O, 32 Si, 44 H, Hf and 12 C in all, on 1.63 nm², which makes 0.61 of the added species per nm².", "definition": "A binding energy is the energy that takes one electron out of that atom's core shell, with the other electrons relaxed and the nuclei held, as in the main line of an X-ray photoelectron spectrum (XPS). It counts from the clean face's vacuum level, with the substrate's own lines held where they are on the clean face, as spectra are aligned in practice. A measured spectrum counts from the sample's Fermi level, and so lies several eV lower, so it's the distances between the lines here, the substrate's included, that compare with one. A shift is this line less the other, so that a positive one is a higher binding energy. Its initial-state part is the change in the depth of the shell's Kohn–Sham level without a hole, and its final-state part is the rest, which is negative where the hole is better screened. Satellites, multiplets and vibrations are left out.", "method": "Plane-wave PAW DFT in VASP 6.6.1, in r²SCAN, HSE06 and PBEsol, all on that one structure, with a cutoff of 450 eV, real-space projectors, Gaussian smearing of 0.05 eV, the Γ point, and the Coulomb kernel cut off across the vacuum. The PAW files are O, Si_GW, H, Hf_sv_GW and C. Each energy is the difference of two self-consistent total energies, with and without the hole (ΔSCF). The hole is spherical and has no spin, and the rest of the core is frozen. The runs have no spin. The electron leaves the slab. Our own classical correction turns the thin slab, with a hole in every cell, into a thick solid with one hole. It treats the hole as a charge in a layered dielectric (after Komsa and Pasquarello, Phys. Rev. Lett. 110, 095505, 2013), whose permittivity is the slab's own answer to a field in r²SCAN. With a hole the bands' fillings are held, with few or no empty bands, so VASP's warnings of too few bands and of their order are expected. The energy is minimised until a step gains under 3 meV, or for at most 16 steps (twice, if those still gain over 30), in PBEsol from the ground state's orbitals, and then in each other functional from the last one's. That aims at the state which grows out of the ground state, though where the hole pulls an empty level down, electrons can drift into it. Charges are Bader's, from critic2, and count the hole's own. They're only a rough guide to a shift, since a hole makes its atom's basin swell, and the border between two atoms of one element moves easily. So a species' gain of Bader electrons overstates what the hole draws from the slab, most of all where its atom is bonded to the surface. A bond here is a distance within about 0.4 Å of the sum of two covalent radii.", "scale": "The calculation gives only differences, so each functional is made to match one measured line of each element, which no shift depends on: Hf 4f7/2 at 14.2 eV from the Fermi level in hafnium (as given by the X-Ray Data Booklet), with HSE06 made to match r²SCAN on HfCl4 gas instead; O 1s at 539.9 eV in H2O gas (as given by Ozaki et al., 2016); C 1s at 290.84 eV in CH4 gas (as given by Wang and Chong, 2025); Si 2p3/2 at 107.1 eV in SiH4 gas (our estimate from the 107.3 eV that Ozaki et al., 2016 give for Si 2p, which we take for the doublet's centre). ", "known_errors": "Our lab check was on OH, water and small molecules on oxides, half of them on TiO₂. r²SCAN missed 14 measured shifts between two lines of one element in one sample by 0.30 eV on average, or 11% of their mean size (HSE06 by 0.31 eV and PBEsol by 0.29 eV), and by 1.1 at most, and had the right sign in 14 of the 14 of 0.2 eV or more. It missed 4 distances between lines of unlike elements by 0.34 eV on average, or 0.16% (HSE06 by 0.26 eV and PBEsol by 0.53 eV), and by 0.5 at most. That met our own marks. It had no case like this one, with such a species on this sort of substrate, so these values' errors may be larger. A transition metal's own line in a compound is less sure: r²SCAN missed 6 measured shifts of Ti, Cr, Fe and Co between gases by 0.45 eV on average, or 18% (HSE06 by 0.30 eV). The scale of Hf is set in a metallic crystal, and carries over to other materials less well. On such scales r²SCAN's binding energies of gases were off from measurements by -0.1 to +0.1 eV for Sn, -1.2 to -0.3 eV for Ti, -1.1 to -0.3 eV for Cr, +0.3 to +0.4 eV for Fe and +0.2 to +0.9 eV for Co (at most 0.3%), and no other element was tested. A distance between such a line and another element's has that error too, and shifts between like compounds should be surer. On the molecules by which we chose the PAW files, r²SCAN's shifts differed on average from those of all-electron PySCF, whose whole core relaxes, by 0.04 eV for Hf (2%; 3 molecules; 0.25 eV in the final-state part alone), 0.03 eV for O (2%; 8 molecules; 0.05 eV in the final-state part alone), 0.05 eV for C (1%; 10 molecules; 0.03 eV in the final-state part alone) and 0.18 eV for Si (7%; 6 molecules; 0.11 eV in the final-state part alone). In tests on a few insulators and semiconductors, a line moved by 0.03 eV on average and 0.16 at most with the holes twice as far apart, at the same coverage (21 holes, in PBEsol); by 0.03 eV on average and 0.10 at most with a thicker slab (9 holes, in PBEsol); by 0.01 eV on average and 0.08 at most with a finer k-mesh (15 holes, in PBEsol); by 0.03 eV on average and 0.13 at most with a cutoff of 600 eV and exact projectors (9 holes, in r²SCAN). Between our thin slabs of one compound, the distance of the substrate's own lines from each other varies by up to about 0.4 eV (0.7 in SrTiO₃). No shift of a surface species from a free molecule was checked against measurements, and such a one also has the error of the face's vacuum level. The lines are for this coverage, and include the field of the species in the other cells. In three PBEsol tests outside metals, a quarter of the coverage moved a line by 0.14 to 0.37 eV, or 14 to 27% of the species' change to the vacuum level. A line also depends on its structure: bonds 0.02 Å shorter moved one molecule's Hf 4f by 0.22 eV.", "substrate": {"about": "Its own lines are of a hole on one atom near the clean slab's middle, which is only 4 Å under its outermost atoms, moved by their initial-state shifts to the mean of that element's atoms there.", "binding_energy_eV": {"Si 2p3/2": {"r²SCAN": 108.64, "HSE06": 108.69, "PBEsol": 108.4}, "O 1s": {"r²SCAN": 537.97, "HSE06": 537.95, "PBEsol": 537.94}}, "electronic_permittivity_in_the_slab's_middle_in_r²SCAN": 2.2, "change_of_the_vacuum_level_from_the_clean_face's_in_r²SCAN_eV": -0.37}, "lines": [{"line": "Hf 4f7/2", "atom": "Hf1", "which_is": "Hf in C12H29HfO4, bonded to 4 O, and to 2 O of the surface", "atoms_like_it_with_itself": 1, "bond_lengths_ang": {"O": [1.92, 1.96, 2.0, 2.31], "surface O": [2.06, 2.46]}, "height_over_the_clean_face's_outermost_heavy_atom_ang": 1.5, "binding_energy_eV": {"r²SCAN": 21.43, "HSE06": 21.47, "PBEsol": 21.07}, "shifts": [{"from": "free Hf(OiPr)4's Hf bonded to 4 O", "eV": {"r²SCAN": 0.22, "HSE06": 0.24, "PBEsol": 0.17}, "initial-state_part_in_r²SCAN_eV": 0.85, "final-state_part_in_r²SCAN_eV": -0.63}], "in_r²SCAN": {"bader_charge_without_and_with_the_hole_e": [2.64, 2.79], "species'_gain_of_bader_electrons_with_the_hole": 0.21, "correction_for_the_hole's_images_already_included_eV": 2.23}}, {"line": "O 1s", "atom": "O2", "which_is": "O in C12H29HfO4, bonded to H, C and Hf", "atoms_like_it_with_itself": 1, "bond_lengths_ang": {"H": [0.97], "C": [1.46], "Hf": [2.31]}, "hydrogen_bonds": ["donated to O, 1.97 Å from the H"], "height_over_the_clean_face's_outermost_heavy_atom_ang": 1.0, "binding_energy_eV": {"r²SCAN": 538.43, "HSE06": 538.45, "PBEsol": 538.4}, "shifts": [{"from": "the substrate's own line", "eV": {"r²SCAN": 0.46, "HSE06": 0.5, "PBEsol": 0.45}, "initial-state_part_in_r²SCAN_eV": 0.52, "final-state_part_in_r²SCAN_eV": -0.06}, {"from": "free Hf(OiPr)4's O bonded to C and Hf", "eV": {"r²SCAN": 2.03, "HSE06": 2.07, "PBEsol": 1.87}, "initial-state_part_in_r²SCAN_eV": 1.99, "final-state_part_in_r²SCAN_eV": 0.04}], "in_r²SCAN": {"bader_charge_without_and_with_the_hole_e": [-1.24, -0.8], "species'_gain_of_bader_electrons_with_the_hole": 0.09, "correction_for_the_hole's_images_already_included_eV": 2.19}}, {"line": "C 1s", "atom": "C3", "which_is": "C in C12H29HfO4, bonded to H, O and 2 C", "atoms_like_it_with_itself": 3, "bond_lengths_ang": {"H": [1.1], "O": [1.43], "C": [1.52, 1.52]}, "height_over_the_clean_face's_outermost_heavy_atom_ang": 1.9, "binding_energy_eV": {"r²SCAN": 291.4, "HSE06": 291.45, "PBEsol": 291.41}, "shifts": [{"from": "free Hf(OiPr)4's C bonded to H, O and 2 C", "eV": {"r²SCAN": -0.38, "HSE06": -0.39, "PBEsol": -0.41}, "initial-state_part_in_r²SCAN_eV": 0.27, "final-state_part_in_r²SCAN_eV": -0.65}], "in_r²SCAN": {"bader_charge_without_and_with_the_hole_e": [0.55, -0.54], "species'_gain_of_bader_electrons_with_the_hole": 0.09, "range_of_the_like_atoms'_initial-state_shifts_from_this_one_eV": [-0.01, 0.19], "correction_for_the_hole's_images_already_included_eV": 2.25}}, {"line": "C 1s", "atom": "C4", "which_is": "C in C12H29HfO4, bonded to H, O and 2 C", "atoms_like_it_with_itself": 1, "bond_lengths_ang": {"H": [1.09], "O": [1.46], "C": [1.51, 1.52]}, "height_over_the_clean_face's_outermost_heavy_atom_ang": 1.6, "binding_energy_eV": {"r²SCAN": 292.07, "HSE06": 292.15, "PBEsol": 292.03}, "shifts": [{"from": "free Hf(OiPr)4's C bonded to H, O and 2 C", "eV": {"r²SCAN": 0.29, "HSE06": 0.31, "PBEsol": 0.21}, "initial-state_part_in_r²SCAN_eV": 0.84, "final-state_part_in_r²SCAN_eV": -0.55}], "in_r²SCAN": {"bader_charge_without_and_with_the_hole_e": [0.48, -0.58], "species'_gain_of_bader_electrons_with_the_hole": 0.07, "correction_for_the_hole's_images_already_included_eV": 2.23}}, {"line": "O 1s", "atom": "O5", "which_is": "O in C12H29HfO4, bonded to C and Hf", "atoms_like_it_with_itself": 3, "bond_lengths_ang": {"C": [1.41], "Hf": [1.92]}, "height_over_the_clean_face's_outermost_heavy_atom_ang": 2.6, "binding_energy_eV": {"r²SCAN": 536.03, "HSE06": 536.0, "PBEsol": 536.14}, "shifts": [{"from": "the substrate's own line", "eV": {"r²SCAN": -1.94, "HSE06": -1.95, "PBEsol": -1.8}, "initial-state_part_in_r²SCAN_eV": -1.25, "final-state_part_in_r²SCAN_eV": -0.69}, {"from": "free Hf(OiPr)4's O bonded to C and Hf", "eV": {"r²SCAN": -0.37, "HSE06": -0.38, "PBEsol": -0.38}, "initial-state_part_in_r²SCAN_eV": 0.23, "final-state_part_in_r²SCAN_eV": -0.6}], "in_r²SCAN": {"bader_charge_without_and_with_the_hole_e": [-1.21, -0.7], "species'_gain_of_bader_electrons_with_the_hole": 0.11, "range_of_the_like_atoms'_initial-state_shifts_from_this_one_eV": [-0.02, 0.24], "correction_for_the_hole's_images_already_included_eV": 2.27}}, {"line": "C 1s", "atom": "C6", "which_is": "C in C12H29HfO4, bonded to 3 H and C", "atoms_like_it_with_itself": 8, "bond_lengths_ang": {"H": [1.09, 1.09, 1.09], "C": [1.52]}, "height_over_the_clean_face's_outermost_heavy_atom_ang": 3.4, "binding_energy_eV": {"r²SCAN": 289.87, "HSE06": 289.88, "PBEsol": 289.87}, "shifts": [{"from": "free Hf(OiPr)4's C bonded to 3 H and C", "eV": {"r²SCAN": -0.3, "HSE06": -0.31, "PBEsol": -0.32}, "initial-state_part_in_r²SCAN_eV": 0.25, "final-state_part_in_r²SCAN_eV": -0.55}], "in_r²SCAN": {"bader_charge_without_and_with_the_hole_e": [0.0, -1.1], "species'_gain_of_bader_electrons_with_the_hole": 0.07, "range_of_the_like_atoms'_initial-state_shifts_from_this_one_eV": [-0.09, 0.52], "correction_for_the_hole's_images_already_included_eV": 2.35}}, {"line": "O 1s", "atom": "O7", "which_is": "surface O bonded to Si, and to Hf of the species", "atoms_like_it_with_itself": 1, "bond_lengths_ang": {"Si": [1.58], "species Hf": [2.06]}, "height_over_the_clean_face's_outermost_heavy_atom_ang": -0.3, "binding_energy_eV": {"r²SCAN": 535.96, "HSE06": 535.94, "PBEsol": 536.01}, "shifts": [{"from": "the substrate's own line", "eV": {"r²SCAN": -2.01, "HSE06": -2.01, "PBEsol": -1.93}, "initial-state_part_in_r²SCAN_eV": -1.38, "final-state_part_in_r²SCAN_eV": -0.63}], "in_r²SCAN": {"bader_charge_without_and_with_the_hole_e": [-1.51, -0.85], "correction_for_the_hole's_images_already_included_eV": 2.12}}, {"line": "O 1s", "atom": "O8", "which_is": "surface O bonded to H and Si, and to Hf of the species", "atoms_like_it_with_itself": 1, "bond_lengths_ang": {"H": [0.97], "Si": [1.65], "species Hf": [2.46]}, "height_over_the_clean_face's_outermost_heavy_atom_ang": 0.0, "binding_energy_eV": {"r²SCAN": 538.81, "HSE06": 538.81, "PBEsol": 538.7}, "shifts": [{"from": "the substrate's own line", "eV": {"r²SCAN": 0.84, "HSE06": 0.86, "PBEsol": 0.76}, "initial-state_part_in_r²SCAN_eV": 0.73, "final-state_part_in_r²SCAN_eV": 0.11}], "in_r²SCAN": {"bader_charge_without_and_with_the_hole_e": [-1.46, -0.87], "correction_for_the_hole's_images_already_included_eV": 2.13}}], "agreement_of_the_functionals": {"shifts_whose_sign_they_agree_on": 10, "shifts_whose_sign_they_disagree_on": 0, "their_mean_span": "0.08 eV, or 9% of the shifts' mean size"}, "clean_face's_top_atoms'_binding_energies_in_r²SCAN_eV": ["O bonded to H and Si, 0.3 Å deep: 538.52", "O bonded to 2 Si, 1.3 Å deep: 538.13", "O bonded to 2 Si, 1.9 Å deep: 538.04", "O bonded to 2 Si, 2.9 Å deep: 537.98"], "structure": {"about": "In Å, with z along the outward normal. The atoms with lines are numbered, and the rest of the species and the slab's nearest atoms follow.", "cell_ang": [[12.857, 0.0, 0.0], [-2.052, 12.692, 0.0], [0.0, 0.0, 24.0]], "atoms": ["Hf1 0.00 0.00 0.00", "O2 0.25 -2.25 -0.46", "C3 0.71 3.12 0.43", "C4 -0.22 -3.47 0.19", "O5 -1.53 -0.22 1.13", "C6 -3.05 1.43 1.96", "O7 -1.00 -0.24 -1.79", "O8 1.99 0.02 -1.45", "H 0.10 -2.34 -1.41", "C 0.61 3.07 1.94", "C 2.13 3.18 -0.08", "O 0.03 1.99 -0.15", "H 1.10 3.94 2.38", "H 1.10 2.17 2.31", "H -0.43 3.06 2.26", "H 0.18 4.01 0.07", "H 2.65 4.06 0.32", "H 2.15 3.24 -1.17", "H 2.69 2.29 0.23", "C 3.61 -1.29 0.96", "C 2.57 -0.78 1.95", "C 3.16 0.28 2.88", "O 1.45 -0.27 1.28", "H 3.16 -2.00 0.27", "H 4.44 -1.80 1.46", "H 4.06 -0.45 0.41", "H 2.25 -1.63 2.57", "H 2.41 0.61 3.60", "H 3.49 1.14 2.30", "H 4.01 -0.12 3.43", "C 0.45 -3.56 1.54", "C -1.73 -3.47 0.28", "H 0.18 -2.69 2.15", "H 1.54 -3.59 1.43", "H 0.13 -4.46 2.05", "H 0.12 -4.29 -0.45", "H -2.06 -2.70 0.98", "H -2.18 -3.28 -0.69", "H -2.08 -4.44 0.63", "C -3.72 -0.13 0.10", "C -2.90 0.04 1.38", "H -3.60 -1.13 -0.31", "H -3.38 0.58 -0.65", "H -4.78 0.05 0.30", "H -3.24 -0.70 2.12", "H -2.71 2.18 1.24", "H -2.46 1.53 2.87", "H -4.10 1.64 2.21", "H 2.68 -0.43 -0.94", "H -1.12 2.63 -0.94", "Si -1.36 -0.92 -3.17", "Si 2.39 0.70 -2.90", "O -0.57 -2.36 -3.27", "H 3.55 -3.54 -1.47", "H -3.88 2.90 -1.49", "O -1.80 3.18 -1.44", "O 1.09 1.56 -3.28", "O -1.75 -4.73 -2.79", "O -0.86 0.06 -4.38", "O 2.62 -3.61 -1.73", "O 2.62 -0.47 -3.99", "O 3.70 1.63 -2.77", "O -2.91 -1.35 -3.44", "O -4.27 0.83 -3.37", "O 2.46 4.96 -3.47", "Si -0.69 -3.92 -3.71", "O -0.07 4.80 -2.78", "O -4.80 2.91 -1.78", "O 0.79 -4.52 -3.42", "O -5.45 -1.52 -2.77", "O -3.33 -6.47 -1.47", "Si -0.12 1.50 -4.35"]}, "run_times": ["the ground state of a slab in VASP, in PBEsol and then r²SCAN and then HSE06, with its answer to a field (157 atoms): 1,905 s on 16 vCPUs (AMD EPYC).", "a core hole of a slab in VASP, in PBEsol and then r²SCAN and then HSE06, 8 runs (157 atoms): 898 to 1,818 s each on 16 vCPUs (AMD EPYC, Intel Xeon)."]}